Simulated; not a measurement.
{"material": "Zn(0001) on AlF₃(01−12) (rhombohedral trifluoride structure)", "family": "metal films on oxides and halides", "design": {"metal": "Zn(0001)", "substrate": "AlF3(01-12)"}, "interface": "Zn(0001) on AlF₃(01−12) (rhombohedral trifluoride structure)", "metal_structure": "hcp", "model": "A clean film on a clean face, at 0 K. It is strained to a common cell with at least six of its atoms to a layer, and never to a smaller one or a multiple of that, even where the two lattices match, so it usually meets the face at many different sites. The work of adhesion is the work to part them, or twice the metal's surface energy if that is less. The contact angle follows from it by the Young–Dupré equation.", "method": "r²SCAN+rVV10 with PAW at 450 eV, in the DFT code. The learned potential PET-MAD searched for the face's reconstruction and the film's placing, and DFT relaxed the lowest that it found, with the ceramic's lower half held and the film's outer layers rigid. There is no dipole correction. Each material's crystal and surface energy, and an insulator's band edges, were calculated once beforehand, and aren't among this design's timed runs.", "check_against_measurements": {"summary": "The work of adhesion was compared with published wetting, mostly read at second hand (Harding 1970, Ogino 1973, Li 1992, Gladkikh 2015, and others). Nearly all is of liquid drops, whose works were divided by 0.78, the median ratio of the liquids' measured tensions to the calculated surface energies. On 46 pairs, changes were 0.73 J/m² off, against 0.84 for predicting none, but changes of substrate alone were no better than predicting none, and Fe, Co and Ni on silica came out about 1 J/m² too low. So the least change is supported only for a change of metal. A single contact angle, fitted to all pairs, does better, at 0.60. Pairs that reacted in the laboratory were left out, though some are allowed here, such as Ti on MgO. The angle was not scored, and the height and the barrier are unchecked. Three pairs that were found later, on Y₂O₃ and BaTiO₃, were missed by 0.4 to 0.6 J/m², and leave those figures nearly as they are. Only 16 of the listed crystals were compared, so the rest are unchecked, as are films of Sb, Bi and compounds.", "properties": {"work of adhesion": {"bar": "missed, with an error in a change of 0.73 J/m² where at most 0.45 was allowed, and 73% of signs right where 80% were needed", "least_change_taken_as_resolved": "0.8 J/m²"}}, "failed": {"a work of adhesion's change between two substrates": "an error in a change of 0.68 J/m², against a bar of 0.45 and 0.60 for predicting no change"}}, "known_limit": "The work to part is the strained film's, while the metal's surface energy is the unstrained one. The contact angle, the cap on the work of adhesion and any interface energy therefore mix the two, and may be biased where the strain changes the film's area by over 5%, as it does in this cell. The size of that bias wasn't calculated.", "warnings": ["This face is polar, so half of its outermost plane was moved to the slab's other side. A real one may be compensated otherwise."], "work_of_adhesion_J_per_m2": 0.26, "work_to_part_J_per_m2": 0.26, "work_to_part_before_sides_relax_J_per_m2": 0.27, "work_to_part_by_PET_MAD_J_per_m2": 0.23, "contact_angle_degrees": 124, "metal_surface_energy_J_per_m2": 0.58, "ceramic_surface_energy_mean_of_both_faces_J_per_m2": 1.2, "first_layer_above_highest_ceramic_atom_angstrom": 2.54, "first_layer_to_nearest_ceramic_atom": {"Zn–F": {"least_angstrom": 2.43, "mean_angstrom": 3.23}, "Zn–Al": {"least_angstrom": 4.05, "mean_angstrom": 4.48}}, "in_the_top_angstrom_of_a_cell_of_the_bare_face": "1 F", "area_angstrom2": 96.1, "film_principal_strains": [0.0686, 0.0102], "angle_as_laid_between_film_shortest_in_plane_bond_and_face_shortest_repeat_degrees": 14.6, "k_mesh": [3, 3, 1], "electron_barrier_with_HSE06_edges_eV": 1.63, "ceramic_HSE06_gap_on_its_mesh_eV": 10.71, "barrier_range_over_the_middle_atoms_eV": 1.2, "barrier_definition": "The bulk's HSE06 conduction edge, lined up on the electrostatic potential at the slab's middle atoms, less the slab's r²SCAN+rVV10 Fermi level. The range is the span of those atoms' line-ups. That span is between single sites of a thin, relaxed slab, and isn't the mean's error. In 173 test designs the innermost atoms alone moved the mean by at most about 0.25 eV.", "bulk_HSE06_and_r2SCAN_edges_seconds_on_16_CPUs": 45, "crystals": ["AlF₃ is indexed in R-3c, with a = 4.802 Å, c = 12.491 Å, as DFT relaxed it. It started from the Crystallography Open Database's entry 1000467, which PET-MAD relaxed first."], "structure_relaxed_by_PET_MAD": {"cell_angstrom": [[9.603, 0.0, 0.0], [0.0, 10.004, 0.0], [0.0, 0.0, 30.961]], "elements": ["F", "F", "F", "F", "F", "F", "F", "F", "F", "F", "F", "F", "Al", "Al", "Al", "Al", "Al", "Al", "Al", "Al", "F", "F", "F", "F", "F", "F", "F", "F", "F", "F", "F", "F", "F", "F", "F", "F", "F", "F", "F", "F", "F", "F", "F", "F", "Al", "Al", "Al", "Al", "Al", "Al", "Al", "Al", "F", "F", "F", "F", "F", "F", "F", "F", "F", "F", "F", "F", "F", "F", "F", "F", "F", "F", "F", "F", "F", "F", "F", "F", "Al", "Al", "Al", "Al", "Al", "Al", "Al", "Al", "F", "F", "F", "F", "F", "F", "F", "F", "F", "F", "F", "F", "Zn", "Zn", "Zn", "Zn", "Zn", "Zn", "Zn", "Zn", "Zn", "Zn", "Zn", "Zn", "Zn", "Zn", "Zn", "Zn", "Zn", "Zn", "Zn", "Zn", "Zn", "Zn", "Zn", "Zn", "Zn", "Zn", "Zn", "Zn", "Zn", "Zn", "Zn", "Zn", "Zn", "Zn", "Zn", "Zn", "Zn", "Zn", "Zn", "Zn", "Zn", "Zn", "Zn", "Zn", "Zn", "Zn", "Zn", "Zn", "Zn", "Zn", "Zn", "Zn", "Zn", "Zn", "Zn", "Zn", "Zn", "Zn", "Zn", "Zn"], "positions_angstrom": [[2.884, 2.199, 5.5], [2.884, 7.201, 5.5], [7.686, 2.199, 5.5], [7.686, 7.201, 5.5], [1.29, 0.629, 6.813], [1.29, 5.631, 6.813], [6.091, 0.629, 6.813], [6.091, 5.631, 6.813], [0.893, 3.173, 6.856], [0.893, 8.175, 6.856], [5.695, 3.173, 6.856], [5.695, 8.175, 6.856], [0.002, 4.584, 7.382], [0.002, 9.586, 7.382], [4.803, 4.584, 7.382], [4.803, 9.586, 7.382], [2.368, 2.1, 7.082], [2.368, 7.102, 7.082], [7.17, 2.1, 7.082], [7.17, 7.102, 7.082], [3.357, 3.596, 7.564], [3.357, 8.598, 7.564], [8.158, 3.596, 7.564], [8.158, 8.598, 7.564], [3.769, 0.99, 7.54], [3.769, 5.992, 7.54], [8.57, 0.99, 7.54], [8.57, 5.992, 7.54], [1.941, 2.004, 8.924], [1.941, 7.006, 8.924], [6.742, 2.004, 8.924], [6.742, 7.006, 8.924], [0.547, 4.514, 9.027], [0.547, 9.516, 9.027], [5.348, 4.514, 9.027], [5.348, 9.516, 9.027], [3.844, 2.928, 10.357], [3.844, 7.931, 10.357], [8.646, 2.928, 10.357], [8.646, 7.931, 10.357], [3.358, 0.427, 10.357], [3.358, 5.43, 10.357], [8.16, 0.427, 10.357], [8.16, 5.43, 10.357], [2.401, 1.911, 10.707], [2.401, 6.913, 10.707], [7.202, 1.911, 10.707], [7.202, 6.913, 10.707], [0.0, 4.412, 10.707], [0.0, 9.414, 10.707], [4.802, 4.412, 10.707], [4.802, 9.414, 10.707], [1.437, 3.375, 11.118], [1.437, 8.377, 11.118], [6.237, 3.375, 11.122], [6.238, 8.377, 11.119], [0.973, 0.886, 11.119], [0.972, 5.887, 11.12], [5.774, 0.886, 11.12], [5.773, 5.886, 11.121], [4.306, 4.311, 12.522], [4.315, 9.312, 12.533], [9.125, 4.311, 12.538], [9.121, 9.316, 12.529], [2.984, 1.809, 12.414], [2.983, 6.804, 12.415], [7.793, 1.808, 12.405], [7.785, 6.805, 12.411], [1.381, 0.307, 13.922], [1.378, 5.31, 13.939], [6.179, 0.305, 13.902], [6.176, 5.303, 13.908], [0.957, 2.705, 13.908], [0.953, 7.707, 13.882], [5.75, 2.703, 13.881], [5.749, 7.7, 13.89], [9.555, 4.207, 14.33], [9.562, 9.21, 14.316], [4.752, 4.21, 14.29], [4.76, 9.21, 14.32], [2.415, 1.722, 14.04], [2.413, 6.728, 14.04], [7.214, 1.719, 14.021], [7.213, 6.725, 14.035], [3.294, 3.137, 14.627], [3.289, 8.135, 14.631], [8.079, 3.131, 14.617], [8.086, 8.138, 14.615], [3.697, 0.686, 14.67], [3.701, 5.682, 14.664], [8.495, 0.682, 14.652], [8.485, 5.683, 14.673], [0.449, 4.102, 15.951], [0.471, 9.103, 15.933], [5.291, 4.103, 15.916], [5.285, 9.118, 15.932], [0.713, 2.744, 18.446], [2.679, 4.771, 18.526], [2.02, 7.422, 18.486], [1.382, 10.125, 18.415], [5.214, 4.1, 18.079], [4.569, 6.743, 18.522], [3.918, 9.434, 18.439], [3.286, 2.112, 18.478], [7.752, 3.459, 18.525], [7.12, 6.114, 18.49], [6.512, 8.802, 18.442], [5.845, 1.476, 18.567], [9.698, 5.447, 18.455], [9.038, 8.076, 18.452], [8.404, 10.789, 18.507], [1.819, 1.707, 20.83], [3.754, 3.709, 20.817], [3.102, 6.372, 20.838], [2.459, 9.046, 20.822], [6.296, 3.06, 20.826], [5.656, 5.69, 20.819], [5.022, 8.38, 20.772], [4.365, 11.056, 20.811], [8.864, 2.382, 20.828], [8.216, 5.059, 20.812], [7.58, 7.706, 20.831], [6.938, 10.375, 20.84], [1.177, 4.374, 20.782], [0.544, 7.055, 20.829], [9.502, 9.715, 20.767], [0.738, 2.774, 23.091], [2.659, 4.775, 23.091], [2.018, 7.443, 23.091], [1.378, 10.111, 23.091], [5.22, 4.108, 23.091], [4.579, 6.776, 23.091], [3.939, 9.444, 23.091], [3.299, 2.107, 23.091], [7.78, 3.441, 23.091], [7.14, 6.109, 23.091], [6.5, 8.777, 23.091], [5.86, 1.44, 23.091], [9.701, 5.442, 23.091], [9.061, 8.11, 23.091], [8.421, 10.778, 23.091], [1.805, 1.662, 25.461], [3.726, 3.663, 25.461], [3.086, 6.331, 25.461], [2.445, 8.999, 25.461], [6.286, 2.996, 25.461], [5.646, 5.664, 25.461], [5.006, 8.332, 25.461], [4.366, 11.0, 25.461], [8.847, 2.33, 25.461], [8.207, 4.997, 25.461], [7.567, 7.665, 25.461], [6.927, 10.333, 25.461], [1.165, 4.33, 25.461], [0.525, 6.998, 25.461], [9.488, 9.666, 25.461]]}, "structure_relaxed_by_DFT": {"cell_angstrom": [[9.603, 0.0, 0.0], [0.0, 10.004, 0.0], [0.0, 0.0, 30.961]], "elements": ["F", "F", "F", "F", "F", "F", "F", "F", "F", "F", "F", "F", "Al", "Al", "Al", "Al", "Al", "Al", "Al", "Al", "F", "F", "F", "F", "F", "F", "F", "F", "F", "F", "F", "F", "F", "F", "F", "F", "F", "F", "F", "F", "F", "F", "F", "F", "Al", "Al", "Al", "Al", "Al", "Al", "Al", "Al", "F", "F", "F", "F", "F", "F", "F", "F", "F", "F", "F", "F", "F", "F", "F", "F", "F", "F", "F", "F", "F", "F", "F", "F", "Al", "Al", "Al", "Al", "Al", "Al", "Al", "Al", "F", "F", "F", "F", "F", "F", "F", "F", "F", "F", "F", "F", "Zn", "Zn", "Zn", "Zn", "Zn", "Zn", "Zn", "Zn", "Zn", "Zn", "Zn", "Zn", "Zn", "Zn", "Zn", "Zn", "Zn", "Zn", "Zn", "Zn", "Zn", "Zn", "Zn", "Zn", "Zn", "Zn", "Zn", "Zn", "Zn", "Zn", "Zn", "Zn", "Zn", "Zn", "Zn", "Zn", "Zn", "Zn", "Zn", "Zn", "Zn", "Zn", "Zn", "Zn", "Zn", "Zn", "Zn", "Zn", "Zn", "Zn", "Zn", "Zn", "Zn", "Zn", "Zn", "Zn", "Zn", "Zn", "Zn", "Zn"], "positions_angstrom": [[2.884, 2.199, 5.5], [2.884, 7.201, 5.5], [7.686, 2.199, 5.5], [7.686, 7.201, 5.5], [1.29, 0.629, 6.813], [1.29, 5.631, 6.813], [6.091, 0.629, 6.813], [6.091, 5.631, 6.813], [0.893, 3.173, 6.856], [0.893, 8.175, 6.856], [5.695, 3.173, 6.856], [5.695, 8.175, 6.856], [0.002, 4.584, 7.382], [0.002, 9.586, 7.382], [4.803, 4.584, 7.382], [4.803, 9.586, 7.382], [2.368, 2.1, 7.082], [2.368, 7.102, 7.082], [7.17, 2.1, 7.082], [7.17, 7.102, 7.082], [3.357, 3.596, 7.564], [3.357, 8.598, 7.564], [8.158, 3.596, 7.564], [8.158, 8.598, 7.564], [3.769, 0.99, 7.54], [3.769, 5.992, 7.54], [8.57, 0.99, 7.54], [8.57, 5.992, 7.54], [1.941, 2.004, 8.924], [1.941, 7.006, 8.924], [6.742, 2.004, 8.924], [6.742, 7.006, 8.924], [0.547, 4.514, 9.027], [0.547, 9.516, 9.027], [5.348, 4.514, 9.027], [5.348, 9.516, 9.027], [3.844, 2.928, 10.357], [3.844, 7.931, 10.357], [8.646, 2.928, 10.357], [8.646, 7.931, 10.357], [3.358, 0.427, 10.357], [3.358, 5.43, 10.357], [8.16, 0.427, 10.357], [8.16, 5.43, 10.357], [2.401, 1.911, 10.707], [2.401, 6.913, 10.707], [7.202, 1.911, 10.707], [7.202, 6.913, 10.707], [0.0, 4.412, 10.707], [0.0, 9.414, 10.707], [4.802, 4.412, 10.707], [4.802, 9.414, 10.707], [1.445, 3.385, 11.065], [1.445, 8.387, 11.065], [6.246, 3.385, 11.064], [6.246, 8.387, 11.065], [0.964, 0.896, 11.064], [0.964, 5.899, 11.064], [5.766, 0.896, 11.064], [5.765, 5.898, 11.064], [4.354, 4.317, 12.489], [4.345, 9.32, 12.484], [9.147, 4.316, 12.484], [9.144, 9.32, 12.481], [2.946, 1.812, 12.394], [2.948, 6.811, 12.394], [7.741, 1.813, 12.398], [7.739, 6.807, 12.398], [1.385, 0.319, 13.86], [1.386, 5.322, 13.866], [6.185, 0.323, 13.871], [6.183, 5.322, 13.9], [0.96, 2.721, 13.853], [0.961, 7.723, 13.839], [5.765, 2.727, 13.878], [5.763, 7.726, 13.852], [9.581, 4.223, 14.314], [9.583, 9.222, 14.307], [4.773, 4.222, 14.325], [4.777, 9.225, 14.313], [2.409, 1.735, 14.05], [2.41, 6.739, 14.051], [7.215, 1.735, 14.058], [7.212, 6.74, 14.059], [3.303, 3.155, 14.557], [3.304, 8.158, 14.554], [8.111, 3.155, 14.56], [8.109, 8.161, 14.554], [3.712, 0.691, 14.591], [3.711, 5.693, 14.598], [8.519, 0.689, 14.594], [8.519, 5.695, 14.589], [0.504, 4.129, 15.9], [0.513, 9.118, 15.89], [5.275, 4.122, 15.927], [5.298, 9.128, 15.901], [0.738, 2.758, 18.47], [2.656, 4.786, 18.492], [2.022, 7.434, 18.475], [1.373, 10.125, 18.445], [5.209, 4.104, 18.353], [4.58, 6.778, 18.479], [3.919, 9.447, 18.474], [3.293, 2.104, 18.466], [7.782, 3.451, 18.482], [7.136, 6.122, 18.446], [6.509, 8.782, 18.47], [5.857, 1.452, 18.475], [9.698, 5.467, 18.458], [9.055, 8.111, 18.467], [8.406, 10.8, 18.481], [1.815, 1.679, 20.745], [3.741, 3.68, 20.727], [3.094, 6.35, 20.745], [2.444, 9.013, 20.741], [6.288, 3.021, 20.719], [5.651, 5.674, 20.726], [5.012, 8.346, 20.719], [4.367, 11.024, 20.737], [8.851, 2.344, 20.74], [8.208, 5.026, 20.735], [7.572, 7.672, 20.744], [6.928, 10.357, 20.742], [1.167, 4.346, 20.718], [0.533, 7.014, 20.742], [9.488, 9.686, 20.725], [0.735, 2.789, 22.938], [2.656, 4.79, 22.938], [2.016, 7.458, 22.938], [1.376, 10.126, 22.938], [5.217, 4.123, 22.938], [4.577, 6.791, 22.938], [3.936, 9.459, 22.938], [3.296, 2.122, 22.938], [7.778, 3.456, 22.938], [7.138, 6.124, 22.938], [6.497, 8.792, 22.938], [5.857, 1.455, 22.938], [9.698, 5.457, 22.938], [9.058, 8.125, 22.938], [8.418, 10.793, 22.938], [1.802, 1.678, 25.308], [3.723, 3.678, 25.308], [3.083, 6.346, 25.308], [2.443, 9.014, 25.308], [6.284, 3.011, 25.308], [5.644, 5.679, 25.308], [5.003, 8.347, 25.308], [4.363, 11.015, 25.308], [8.845, 2.344, 25.308], [8.204, 5.012, 25.308], [7.564, 7.68, 25.308], [6.924, 10.348, 25.308], [1.162, 4.345, 25.308], [0.522, 7.013, 25.308], [9.485, 9.681, 25.308]]}, "run_times": ["search of a film's placings with PET-MAD (156 atoms): 130 s on 16 vCPUs (AMD EPYC).", "r²SCAN+rVV10 relaxation of a slab, 5 runs (60 to 156 atoms): 80 to 334 s each on 16 vCPUs (AMD EPYC, Intel Xeon).", "r²SCAN+rVV10 levels of a slab (156 atoms): 80 s on 16 vCPUs (AMD EPYC)."]}